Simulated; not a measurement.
{"pair": "Cr–Au", "atomic_numbers": [24, 79], "series": ["Short-range repulsion between Cr and another atom", "Short-range repulsion between Au and another atom"], "about": "The energy of two neutral atoms as they're pushed together, over that of the separate atoms in the same method. It sets how an ion scatters and slows in plasma etching, sputtering and implantation. Each value is that of the lowest electronic state found with the nuclei at rest. A real collision can be too fast to stay in that state, and can eject electrons, and in a solid the neighbours change the last few eV.", "method": "All-electron calculations in PySCF, spin-unrestricted, with scalar relativity (spin-free X2C), Gaussian nuclei, density fitting and no spin–orbit coupling. The basis is Dyall's uncontracted all-electron triple-zeta one, to which we added even-tempered diffuse functions, and d and f functions in its gaps. It has no counterpoise correction. Of the functionals, r²SCAN is the main one, and only ωB97M-V has a term for dispersion.", "search": "At each distance r²SCAN searched the spins and the numbers of filled σ, π, δ and φ orbitals, in the like double-zeta basis, with real orbitals and the symmetry C2v. It moved one electron at a time, tried the neighbouring distances' configurations and orbitals, and tried opposite spins on the two atoms. The other methods ranked up to twelve of its configurations within 2 eV of its lowest, in that basis. Its own lowest few and each of theirs were then run in the triple-zeta basis, where each method gives its lowest. They all start from r²SCAN's orbitals, so they can miss a state that it puts higher or lacks, as where Hartree–Fock would part the two spins further, or slide into another of the same symmetry. No solution's stability was tested, so one may be a saddle point, and too high. For each free atom, up to eight within 2 eV were run in every method. A d-block atom was also run from every high-spin filling of its s and d orbitals, and of their hybrids. Under about 100 eV, Hartree–Fock then made a like search of its own for the pair, and gives the lower of its two results. MP2 and CCSD(T) weren't run on that search's states.", "formulas": "ZBL, Kr–C and Molière aren't calculations of this pair. They're the general screened Coulomb formulas that simulators of sputtering and implantation use, with the last two on Firsov's screening length, as in SDTrimSP's manual (Mutzke et al., report IPP 2019-02).", "numerical_checks": "A sample of 89 pairs was searched again, about twice as widely. Atoms with open d shells are the hardest to search, and there is one such atom in 39 of those pairs, and two in 14. Of the sample's 1845 distances, the second search was over 0.05 eV lower at 5 (at worst by 0.08 eV, for Mg–La at 2.2 Å, or 4% of its energy of 2.11 eV), and the first at 4 (at worst by 0.12 eV, for Br–Zr at 2 Å, or 7.1% of its energy of -1.67 eV). At 24 test geometries of 12 pairs, a much finer grid, exact integrals on the same density, and dropping fewer nearly dependent functions each moved r²SCAN's repulsion by at most 0.004 eV, and at most 0.7%.", "lab_check": "This sort of pair hasn't been checked against measurements, which we have only for pairs of noble gases. Pairs of noble gases missed our check against 26 curves of 14 pairs, which were fitted to the scattering of fast beams between 1954 and 1974, and mostly come from one review (Leonas, Sov. Phys. Usp. 15, 266 (1973)). At the middles of those curves, from 0.4 to 78 eV, r²SCAN's closest approach is off by a mean 5.4% (the mark was 5%, the signed mean is +3.7% and the worst 13%), CCSD(T)'s by 5.4% and the ZBL formula's by 9.7%. In its changes between pairs, of a mean 0.61 Å, r²SCAN is off by 21% (the mark was a third), with the right sign in 219 of the 222 over 0.1 Å.", "free_atoms_in_r²SCAN": {"Cr": {"spin": 6, "highest_filled_level_eV": -3.82}, "Au": {"spin": 1, "highest_filled_level_eV": -6.33}}, "energies_eV": [{"distance_Å": 0.3, "r²SCAN": 10471.6, "LDA": 10449.0, "PBE0": 10466.4, "ωB97M-V": 10470.7, "Hartree–Fock": 10480.7, "ZBL": 11302.7, "Kr–C": 10405.1, "Molière": 11158.1}, {"distance_Å": 0.35, "r²SCAN": 6969.3, "LDA": 6950.3, "PBE0": 6965.2, "ωB97M-V": 6968.7, "Hartree–Fock": 6978.7, "ZBL": 7552.7, "Kr–C": 6917.3, "Molière": 7773.4}, {"distance_Å": 0.4, "r²SCAN": 4742.2, "LDA": 4727.7, "PBE0": 4739.4, "ωB97M-V": 4742.0, "Hartree–Fock": 4748.1, "ZBL": 5224.8, "Kr–C": 4750.6, "Molière": 5581.6}, {"distance_Å": 0.45, "r²SCAN": 3329.4, "LDA": 3317.5, "PBE0": 3327.3, "ωB97M-V": 3329.6, "Hartree–Fock": 3334.5, "ZBL": 3715.8, "Kr–C": 3349.4, "Molière": 4094.6}, {"distance_Å": 0.5, "r²SCAN": 2405.7, "LDA": 2395.5, "PBE0": 2404.2, "ωB97M-V": 2406.3, "Hartree–Fock": 2410.8, "ZBL": 2702.6, "Kr–C": 2413.5, "Molière": 3051.5}, {"distance_Å": 0.6, "r²SCAN": 1319.9, "LDA": 1311.8, "PBE0": 1319.1, "ωB97M-V": 1320.9, "Hartree–Fock": 1326.2, "ZBL": 1506.7, "Kr–C": 1320.1, "Molière": 1752.3}, {"distance_Å": 0.7, "r²SCAN": 736.4, "LDA": 730.6, "PBE0": 736.0, "ωB97M-V": 737.2, "Hartree–Fock": 741.1, "ZBL": 885.3, "Kr–C": 761.5, "Molière": 1037.9}, {"distance_Å": 0.8, "r²SCAN": 425.0, "LDA": 420.6, "PBE0": 424.9, "ωB97M-V": 425.7, "Hartree–Fock": 429.4, "ZBL": 540.9, "Kr–C": 456.5, "Molière": 628.2}, {"distance_Å": 0.9, "r²SCAN": 254.9, "LDA": 251.3, "PBE0": 255.0, "ωB97M-V": 255.6, "Hartree–Fock": 259.5, "ZBL": 340.9, "Kr–C": 281.4, "Molière": 386.3}, {"distance_Å": 1.0, "r²SCAN": 157.2, "LDA": 154.0, "PBE0": 157.4, "ωB97M-V": 157.8, "Hartree–Fock": 162.2, "ZBL": 220.3, "Kr–C": 177.2, "Molière": 240.6}, {"distance_Å": 1.1, "r²SCAN": 98.77, "LDA": 95.84, "PBE0": 99.07, "ωB97M-V": 99.36, "Hartree–Fock": 104.1, "ZBL": 145.6, "Kr–C": 113.3, "Molière": 151.4}, {"distance_Å": 1.2, "r²SCAN": 63.22, "LDA": 60.54, "PBE0": 63.66, "ωB97M-V": 63.82, "Hartree–Fock": 68.75, "ZBL": 98.19, "Kr–C": 73.35, "Molière": 96.01}, {"distance_Å": 1.3, "r²SCAN": 40.98, "LDA": 38.46, "PBE0": 41.55, "ωB97M-V": 41.69, "Hartree–Fock": 46.73, "ZBL": 67.4, "Kr–C": 47.92, "Molière": 61.32}, {"distance_Å": 1.4, "r²SCAN": 26.16, "LDA": 24.14, "PBE0": 27.04, "ωB97M-V": 27.44, "Hartree–Fock": 31.49, "ZBL": 47.04, "Kr–C": 31.55, "Molière": 39.41}, {"distance_Å": 1.5, "r²SCAN": 16.13, "LDA": 14.38, "PBE0": 17.02, "ωB97M-V": 17.38, "Hartree–Fock": 21.03, "ZBL": 33.32, "Kr–C": 20.89, "Molière": 25.45}, {"distance_Å": 1.6, "r²SCAN": 9.572, "LDA": 8.039, "PBE0": 10.43, "ωB97M-V": 10.76, "Hartree–Fock": 14.0, "ZBL": 23.93, "Kr–C": 13.91, "Molière": 16.51}, {"distance_Å": 1.8, "r²SCAN": 2.401, "LDA": 1.207, "PBE0": 3.126, "ωB97M-V": 3.342, "Hartree–Fock": 5.955, "ZBL": 12.79, "Kr–C": 6.241, "Molière": 7.028}, {"distance_Å": 2.0, "r²SCAN": -0.699, "LDA": -1.638, "PBE0": -0.136, "ωB97M-V": -0.031, "Hartree–Fock": 2.181, "ZBL": 7.108, "Kr–C": 2.837, "Molière": 3.029}, {"distance_Å": 2.2, "r²SCAN": -1.923, "LDA": -2.672, "PBE0": -1.496, "ωB97M-V": -1.463, "Hartree–Fock": 0.409, "ZBL": 4.072, "Kr–C": 1.303, "Molière": 1.318}], "closest_approach": {"about": "The turning point of a head-on collision with that energy in the centre-of-mass frame, by interpolating each method's energies.", "values": [{"energy_eV": 1, "distance_Å": {"r²SCAN": 1.87, "LDA": 1.81, "PBE0": 1.909, "ωB97M-V": 1.919, "Hartree–Fock": 2.105, "ZBL": 2.74, "Kr–C": 2.269, "Molière": 2.267}, "formulas'_errors_in_%_of_r²SCAN's_distance": {"ZBL": 46.6, "Kr–C": 21.3, "Molière": 21.2}, "of_the_methods_but_Hartree–Fock": {"spread_in_%_of_r²SCAN's_distance": 5.8, "against_ZBL": "all stop the atoms closer together"}}, {"energy_eV": 3, "distance_Å": {"r²SCAN": 1.775, "LDA": 1.728, "PBE0": 1.805, "ωB97M-V": 1.814, "Hartree–Fock": 1.944, "ZBL": 2.314, "Kr–C": 1.986, "Molière": 2.002}, "formulas'_errors_in_%_of_r²SCAN's_distance": {"ZBL": 30.4, "Kr–C": 11.9, "Molière": 12.8}, "of_the_methods_but_Hartree–Fock": {"spread_in_%_of_r²SCAN's_distance": 4.9, "against_ZBL": "all stop the atoms closer together"}}, {"energy_eV": 10, "distance_Å": {"r²SCAN": 1.592, "LDA": 1.564, "PBE0": 1.608, "ωB97M-V": 1.614, "Hartree–Fock": 1.681, "ZBL": 1.882, "Kr–C": 1.682, "Molière": 1.717}, "formulas'_errors_in_%_of_r²SCAN's_distance": {"ZBL": 18.2, "Kr–C": 5.6, "Molière": 7.9}, "of_the_methods_but_Hartree–Fock": {"spread_in_%_of_r²SCAN's_distance": 3.2, "against_ZBL": "all stop the atoms closer together"}}, {"energy_eV": 30, "distance_Å": {"r²SCAN": 1.37, "LDA": 1.354, "PBE0": 1.376, "ωB97M-V": 1.379, "Hartree–Fock": 1.412, "ZBL": 1.531, "Kr–C": 1.412, "Molière": 1.462}, "formulas'_errors_in_%_of_r²SCAN's_distance": {"ZBL": 11.8, "Kr–C": 3.1, "Molière": 6.7}, "of_the_methods_but_Hartree–Fock": {"spread_in_%_of_r²SCAN's_distance": 1.8, "against_ZBL": "all stop the atoms closer together"}}, {"energy_eV": 100, "distance_Å": {"r²SCAN": 1.097, "LDA": 1.091, "PBE0": 1.098, "ωB97M-V": 1.099, "Hartree–Fock": 1.109, "ZBL": 1.195, "Kr–C": 1.129, "Molière": 1.191}, "formulas'_errors_in_%_of_r²SCAN's_distance": {"ZBL": 8.9, "Kr–C": 2.8, "Molière": 8.5}, "of_the_methods_but_Hartree–Fock": {"spread_in_%_of_r²SCAN's_distance": 0.7, "against_ZBL": "all stop the atoms closer together"}}, {"energy_eV": 300, "distance_Å": {"r²SCAN": 0.867, "LDA": 0.865, "PBE0": 0.867, "ωB97M-V": 0.868, "Hartree–Fock": 0.87, "ZBL": 0.929, "Kr–C": 0.887, "Molière": 0.953}, "formulas'_errors_in_%_of_r²SCAN's_distance": {"ZBL": 7.1, "Kr–C": 2.2, "Molière": 9.9}, "of_the_methods_but_Hartree–Fock": {"spread_in_%_of_r²SCAN's_distance": 0.3, "against_ZBL": "all stop the atoms closer together"}}, {"energy_eV": 1000, "distance_Å": {"r²SCAN": 0.647, "LDA": 0.646, "PBE0": 0.647, "ωB97M-V": 0.647, "Hartree–Fock": 0.648, "ZBL": 0.676, "Kr–C": 0.649, "Molière": 0.707}, "formulas'_errors_in_%_of_r²SCAN's_distance": {"ZBL": 4.5, "Kr–C": 0.4, "Molière": 9.3}, "of_the_methods_but_Hartree–Fock": {"spread_in_%_of_r²SCAN's_distance": 0.2, "against_ZBL": "all stop the atoms closer together"}}, {"energy_eV": 3000, "distance_Å": {"r²SCAN": 0.4657, "LDA": 0.4651, "PBE0": 0.4656, "ωB97M-V": 0.4657, "Hartree–Fock": 0.4659, "ZBL": 0.4833, "Kr–C": 0.4665, "Molière": 0.503}, "formulas'_errors_in_%_of_r²SCAN's_distance": {"ZBL": 3.8, "Kr–C": 0.2, "Molière": 8.0}, "of_the_methods_but_Hartree–Fock": {"spread_in_%_of_r²SCAN's_distance": 0.1, "against_ZBL": "all stop the atoms closer together"}}]}, "momentum_transfer_cross_section": {"about": "The classical scattering integral of 1 − cos θ over the impact area, at that energy in the centre-of-mass frame, by our own quadrature. A calculated curve counts only where it's positive, so the pair's attraction is left out. The nuclear stopping is the energy that the moving atom loses to one at rest, integrated over the impact area, and so is that area times half its loss in a head-on collision. It's for the elements' mean masses, and leaves out electronic stopping.", "values": [{"energy_eV": 100, "area_Å²": {"r²SCAN": 4.38, "LDA": 4.32, "PBE0": 4.39, "ωB97M-V": 4.39, "Hartree–Fock": 4.52, "ZBL": 5.2, "Kr–C": 4.59, "Molière": 5.04}, "formulas'_errors_in_%_of_r²SCAN's_area": {"ZBL": 18.7, "Kr–C": 4.7, "Molière": 15.0}, "nuclear_stopping": {"Cr on Au": {"energy_in_the_laboratory_eV": 126, "eV_Å²": {"r²SCAN": 183.0, "ZBL": 217.0}}, "Au on Cr": {"energy_in_the_laboratory_eV": 479, "eV_Å²": {"r²SCAN": 693.0, "ZBL": 823.0}}}}, {"energy_eV": 300, "area_Å²": {"r²SCAN": 2.78, "LDA": 2.76, "PBE0": 2.78, "ωB97M-V": 2.78, "Hartree–Fock": 2.81, "ZBL": 3.21, "Kr–C": 2.91, "Molière": 3.32}, "formulas'_errors_in_%_of_r²SCAN's_area": {"ZBL": 15.3, "Kr–C": 4.7, "Molière": 19.3}, "nuclear_stopping": {"Cr on Au": {"energy_in_the_laboratory_eV": 379, "eV_Å²": {"r²SCAN": 349.0, "ZBL": 402.0}}, "Au on Cr": {"energy_in_the_laboratory_eV": 1436, "eV_Å²": {"r²SCAN": 1320.0, "ZBL": 1520.0}}}}, {"energy_eV": 1000, "area_Å²": {"r²SCAN": 1.59, "LDA": 1.58, "PBE0": 1.58, "ωB97M-V": 1.59, "Hartree–Fock": 1.59, "ZBL": 1.76, "Kr–C": 1.62, "Molière": 1.91}, "formulas'_errors_in_%_of_r²SCAN's_area": {"ZBL": 11.2, "Kr–C": 2.3, "Molière": 20.7}, "nuclear_stopping": {"Cr on Au": {"energy_in_the_laboratory_eV": 1264, "eV_Å²": {"r²SCAN": 662.0, "ZBL": 736.0}}, "Au on Cr": {"energy_in_the_laboratory_eV": 4788, "eV_Å²": {"r²SCAN": 2510.0, "ZBL": 2790.0}}}}, {"energy_eV": 3000, "area_Å²": {"r²SCAN": 0.869, "LDA": 0.867, "PBE0": 0.869, "ωB97M-V": 0.869, "Hartree–Fock": 0.87, "ZBL": 0.937, "Kr–C": 0.87, "Molière": 1.03}, "formulas'_errors_in_%_of_r²SCAN's_area": {"ZBL": 7.8, "Kr–C": 0.1, "Molière": 18.3}, "nuclear_stopping": {"Cr on Au": {"energy_in_the_laboratory_eV": 3792, "eV_Å²": {"r²SCAN": 1090.0, "ZBL": 1170.0}}, "Au on Cr": {"energy_in_the_laboratory_eV": 14364, "eV_Å²": {"r²SCAN": 4130.0, "ZBL": 4450.0}}}}]}, "electronic_states": {"about": "In r²SCAN. The screening is the energy as a share of the bare nuclei's repulsion. The spin is the excess of electrons with one spin over those with the other, or 2S. Where S² is well over S(S + 1), the determinant mixes several spin states, and its spin needn't be the true ground state's. Other methods' spins are given where their lowest configuration's differs. A dipole is positive if the second atom's end is. The next configuration's energy is over the lowest's, and is given only where one that was run lies within 1 eV. It has to differ in its numbers of σ, π, δ or φ electrons, or of doubly filled orbitals.", "values": [{"distance_Å": 0.3, "screening": 0.115, "electrons": "35 σ, 44 π, 20 δ, 4 φ", "spin": 1, "S²": 0.76, "highest_filled_level_eV": -4.99, "dipole_D": -1.02, "next_configuration_eV": 0.22, "starts_tried": 6}, {"distance_Å": 0.35, "screening": 0.0893, "electrons": "36 σ, 43 π, 20 δ, 4 φ", "spin": 1, "S²": 0.75, "highest_filled_level_eV": -5.68, "dipole_D": 0.65, "next_configuration_eV": 0.71, "starts_tried": 6}, {"distance_Å": 0.4, "screening": 0.0695, "electrons": "37 σ, 42 π, 20 δ, 4 φ", "spin": 3, "S²": 3.76, "highest_filled_level_eV": -3.93, "dipole_D": 1.79, "spin_in_other_methods": {"LDA": 1}, "next_configuration_eV": 0.36, "starts_tried": 12}, {"distance_Å": 0.45, "screening": 0.0549, "electrons": "37 σ, 42 π, 20 δ, 4 φ", "spin": 3, "S²": 3.76, "highest_filled_level_eV": -4.03, "dipole_D": 2.36, "next_configuration_eV": 0.64, "starts_tried": 12}, {"distance_Å": 0.5, "screening": 0.0441, "electrons": "37 σ, 42 π, 20 δ, 4 φ", "spin": 3, "S²": 3.76, "highest_filled_level_eV": -3.86, "dipole_D": 2.79, "next_configuration_eV": 0.61, "starts_tried": 13}, {"distance_Å": 0.6, "screening": 0.029, "electrons": "37 σ, 42 π, 20 δ, 4 φ", "spin": 3, "S²": 3.77, "highest_filled_level_eV": -4.1, "dipole_D": -2.54, "spin_in_other_methods": {"LDA": 1}, "next_configuration_eV": 0.36, "starts_tried": 20}, {"distance_Å": 0.7, "screening": 0.0189, "electrons": "38 σ, 42 π, 19 δ, 4 φ", "spin": 3, "S²": 3.78, "highest_filled_level_eV": -4.15, "dipole_D": -2.67, "next_configuration_eV": 0.98, "starts_tried": 23}, {"distance_Å": 0.8, "screening": 0.0125, "electrons": "38 σ, 42 π, 19 δ, 4 φ", "spin": 3, "S²": 3.78, "highest_filled_level_eV": -3.42, "dipole_D": -2.41, "starts_tried": 23}, {"distance_Å": 0.9, "screening": 0.0084, "electrons": "38 σ, 42 π, 19 δ, 4 φ", "spin": 3, "S²": 3.78, "highest_filled_level_eV": -3.36, "dipole_D": -2.43, "starts_tried": 27}, {"distance_Å": 1.0, "screening": 0.00576, "electrons": "38 σ, 42 π, 19 δ, 4 φ", "spin": 3, "S²": 3.78, "highest_filled_level_eV": -3.68, "dipole_D": -2.56, "next_configuration_eV": 0.98, "starts_tried": 27}, {"distance_Å": 1.1, "screening": 0.00398, "electrons": "38 σ, 42 π, 19 δ, 4 φ", "spin": 3, "S²": 3.78, "highest_filled_level_eV": -4.14, "dipole_D": -2.68, "next_configuration_eV": 0.55, "starts_tried": 26}, {"distance_Å": 1.2, "screening": 0.00278, "electrons": "38 σ, 42 π, 19 δ, 4 φ", "spin": 3, "S²": 3.77, "highest_filled_level_eV": -4.0, "dipole_D": -2.78, "next_configuration_eV": 0.03, "starts_tried": 19}, {"distance_Å": 1.3, "screening": 0.00195, "electrons": "39 σ, 41 π, 19 δ, 4 φ", "spin": 3, "S²": 3.76, "highest_filled_level_eV": -3.96, "dipole_D": -0.17, "spin_in_other_methods": {"Hartree–Fock": 5}, "next_configuration_eV": 0.53, "starts_tried": 21}, {"distance_Å": 1.4, "screening": 0.00134, "electrons": "39 σ, 42 π, 18 δ, 4 φ", "spin": 5, "S²": 8.77, "highest_filled_level_eV": -3.59, "dipole_D": -0.18, "next_configuration_eV": 0.64, "starts_tried": 20}, {"distance_Å": 1.5, "screening": 0.000886, "electrons": "39 σ, 42 π, 18 δ, 4 φ", "spin": 5, "S²": 8.77, "highest_filled_level_eV": -3.85, "dipole_D": -0.31, "starts_tried": 20}, {"distance_Å": 1.6, "screening": 0.000561, "electrons": "39 σ, 42 π, 18 δ, 4 φ", "spin": 5, "S²": 8.78, "highest_filled_level_eV": -4.06, "dipole_D": -0.53, "starts_tried": 18}, {"distance_Å": 1.8, "screening": 0.000158, "electrons": "39 σ, 42 π, 18 δ, 4 φ", "spin": 5, "S²": 8.78, "highest_filled_level_eV": -4.25, "dipole_D": -1.12, "starts_tried": 16}, {"distance_Å": 2.0, "screening": -5.12e-05, "electrons": "39 σ, 42 π, 18 δ, 4 φ", "spin": 5, "S²": 8.79, "highest_filled_level_eV": -4.38, "dipole_D": -1.81, "starts_tried": 16}, {"distance_Å": 2.2, "screening": -0.000155, "electrons": "39 σ, 42 π, 18 δ, 4 φ", "spin": 5, "S²": 8.8, "highest_filled_level_eV": -4.54, "dipole_D": -2.49, "starts_tried": 16}]}, "convergence_with_the_basis": [{"distance_Å": 0.45, "r²SCAN_eV": {"double_zeta": 3374.3, "triple_zeta": 3329.4, "quadruple_zeta": 3325.6}, "triple_over_quadruple_in_%": 0.1}, {"distance_Å": 0.9, "r²SCAN_eV": {"double_zeta": 260.9, "triple_zeta": 254.9, "quadruple_zeta": 253.4}, "triple_over_quadruple_in_%": 0.6}, {"distance_Å": 1.4, "r²SCAN_eV": {"double_zeta": 26.67, "triple_zeta": 26.16, "quadruple_zeta": 26.09}, "triple_over_quadruple_in_%": 0.3}, {"distance_Å": 1.8, "r²SCAN_eV": {"double_zeta": 2.415, "triple_zeta": 2.401, "quadruple_zeta": 2.391}, "triple_over_quadruple_in_%": 0.4}], "against_VASP": {"about": "How close VASP's PAW files can come. These are other runs than those above: r²SCAN without spin and with Fermi smearing of 0.3 eV, for the pair and its atoms, so that both codes treat spin and occupations alike. The values are free energies. VASP had its PBE-made files, a cubic box of 11 Å and the stated cutoff. Its error is against PySCF with all electrons, and includes those of its frozen cores, its overlapping spheres, its cutoff and its box, and that of PySCF's basis. The box's reached 3.5% in tests with Cs, at 3 eV. VASP's error is given as a percentage only where the all-electron repulsion is over 3 eV. A null is a run that didn't converge or finish, as VASP's may not where its spheres overlap far.", "values": [{"distance_Å": 1.0, "all_electrons_eV": 153.0, "VASP_eV": {"Cr and Au at 400 eV": 52.86, "Cr_pv and Au at 400 eV": 84.52, "Cr_sv_GW and Au_sv_GW at 900 eV": 185.7}, "error_in_%": {"Cr and Au at 400 eV": -65.4, "Cr_pv and Au at 400 eV": -44.7, "Cr_sv_GW and Au_sv_GW at 900 eV": 21.4}}, {"distance_Å": 1.1, "all_electrons_eV": 94.44, "VASP_eV": {"Cr and Au at 400 eV": 33.35, "Cr_pv and Au at 400 eV": 51.46, "Cr_sv_GW and Au_sv_GW at 900 eV": 111.8}, "error_in_%": {"Cr and Au at 400 eV": -64.7, "Cr_pv and Au at 400 eV": -45.5, "Cr_sv_GW and Au_sv_GW at 900 eV": 18.3}}, {"distance_Å": 1.2, "all_electrons_eV": 58.62, "VASP_eV": {"Cr and Au at 400 eV": 22.07, "Cr_pv and Au at 400 eV": 33.7, "Cr_sv_GW and Au_sv_GW at 900 eV": 67.71}, "error_in_%": {"Cr and Au at 400 eV": -62.4, "Cr_pv and Au at 400 eV": -42.5, "Cr_sv_GW and Au_sv_GW at 900 eV": 15.5}}, {"distance_Å": 1.3, "all_electrons_eV": 36.4, "VASP_eV": {"Cr and Au at 400 eV": 15.35, "Cr_pv and Au at 400 eV": 23.42, "Cr_sv_GW and Au_sv_GW at 900 eV": 40.72}, "error_in_%": {"Cr and Au at 400 eV": -57.8, "Cr_pv and Au at 400 eV": -35.7, "Cr_sv_GW and Au_sv_GW at 900 eV": 11.8}}, {"distance_Å": 1.4, "all_electrons_eV": 22.35, "VASP_eV": {"Cr and Au at 400 eV": 10.88, "Cr_pv and Au at 400 eV": 16.41, "Cr_sv_GW and Au_sv_GW at 900 eV": 24.14}, "error_in_%": {"Cr and Au at 400 eV": -51.3, "Cr_pv and Au at 400 eV": -26.6, "Cr_sv_GW and Au_sv_GW at 900 eV": 8.0}}, {"distance_Å": 1.5, "all_electrons_eV": 13.25, "VASP_eV": {"Cr and Au at 400 eV": 7.482, "Cr_pv and Au at 400 eV": 11.03, "Cr_sv_GW and Au_sv_GW at 900 eV": 13.95}, "error_in_%": {"Cr and Au at 400 eV": -43.5, "Cr_pv and Au at 400 eV": -16.7, "Cr_sv_GW and Au_sv_GW at 900 eV": 5.3}}, {"distance_Å": 1.6, "all_electrons_eV": 7.263, "VASP_eV": {"Cr and Au at 400 eV": 4.634, "Cr_pv and Au at 400 eV": 6.753, "Cr_sv_GW and Au_sv_GW at 900 eV": 7.579}, "error_in_%": {"Cr and Au at 400 eV": -36.2, "Cr_pv and Au at 400 eV": -7.0, "Cr_sv_GW and Au_sv_GW at 900 eV": 4.4}}, {"distance_Å": 1.8, "all_electrons_eV": 0.73, "VASP_eV": {"Cr and Au at 400 eV": 0.306, "Cr_pv and Au at 400 eV": 0.937, "Cr_sv_GW and Au_sv_GW at 900 eV": 0.837}}, {"distance_Å": 2.0, "all_electrons_eV": -1.968, "VASP_eV": {"Cr and Au at 400 eV": -2.036, "Cr_pv and Au at 400 eV": -1.862, "Cr_sv_GW and Au_sv_GW at 900 eV": -1.907}}, {"distance_Å": 2.2, "all_electrons_eV": -2.888, "VASP_eV": {"Cr and Au at 400 eV": -2.903, "Cr_pv and Au at 400 eV": -2.823, "Cr_sv_GW and Au_sv_GW at 900 eV": -2.839}}]}, "notes_on_the_results": {"doubts": ["It has no MP2 or CCSD(T), since these atoms' levels have no common gap under which to freeze their cores and leave few enough electrons."]}, "run_times": ["a free atom's levels in PySCF, in r²SCAN and then Hartree–Fock, to choose its frozen core, 2 runs (1 atoms): 7 to 28 s each on 16 vCPUs (AMD EPYC).", "all-electron runs of a free atom in PySCF: a search of its configurations in r²SCAN, and then LDA, PBE0, ωB97M-V, Hartree–Fock, 2 runs (1 atoms): 33 to 51 s each on 16 vCPUs (AMD EPYC).", "all-electron runs of the pair at each distance in PySCF: a search of its configurations in r²SCAN, and then LDA, PBE0, ωB97M-V, Hartree–Fock (2 atoms): 7,468 s on 32 vCPUs (Intel Xeon).", "a search of the pair's configurations, in all-electron Hartree–Fock in PySCF (2 atoms): 4,334 s on 32 vCPUs (Intel Xeon).", "all-electron runs of a free atom in PySCF, from each high-spin filling of its s and d orbitals: r²SCAN, LDA, PBE0, ωB97M-V, Hartree–Fock, 2 runs (1 atoms): 52 to 73 s each on 16 vCPUs (AMD EPYC).", "all-electron r²SCAN single points without spin in PySCF, of the pair and its atoms (2 atoms): 477 s on 16 vCPUs (Intel Xeon)."]}